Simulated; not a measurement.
{"formula": "Zn3CoAl8O16", "space_group": "P-4m2", "property": "orbital make-up of the electronic states", "method": {"name": "r²SCAN+U (U = 2.3 eV on Co), with Löwdin's projections of the states", "program": "our DFT code", "known_error": "In our tests on eleven compounds of Cr to Ni, VASP's U, which acts on other orbitals than our DFT code's, gave the d states 1 to 9 points more of the valence edge, in one made the lowest empty state another band's, and moved the d states' centre up by up to 0.4 eV and the anion's p down by up to 0.6 in the five where those were compared, while another choice of orbitals often changes a share by 10 to 60% of itself."}, "notes": ["Our DFT code projects the states on free atoms' orbitals, made orthogonal by Löwdin's method, and our own script averages over energy, so counts and shares are approximate.", "A shell's centre is the mean energy of the middle 80% of its filled states, over all its element's atoms, and its marks are the means around their 10% and 90% points. Its count includes its share of the bonds, so a formally empty shell has one too.", "What a shell has below the lowest energy that is counted, as in the 2s bands of N, O and F, is left out, so its count can be short.", "In our tests against measurement (in arXiv:1505.05245 and arXiv:2007.11150), r²SCAN put the d states of Zn and Cd 1.6 to 3.2 eV too high.", "Energies are from the valence-band top, and states are counted down to −12 eV, or −17 for Zn 3d. A shell may have gaps between its marks, so its centre is a mean and needn't be a level. Weight in a distant band can pull a mark far out, and the centre too.", "The U lowers the filled states of the shell that it acts on and raises the empty ones, so these figures depend on its size.", "The shares of the highest filled and the lowest empty state are means over any states that are degenerate with them. Those within 0.3 eV can differ, since a flatter band nearby can outweigh that state.", "The rest of the states lies in shells that aren't named, such as most elements' outer s, or in no orbital, as between the atoms. At the lowest empty state it is so large that the named shells are a poor description. Most metals' empty p shells aren't projected on, so their neighbours' counts and shares take in part of that weight.", "The remaining notes are on the crystal's structure and ground state.", "In our tests on oxides, the gap in r²SCAN with a U missed measured ones by 0.5 eV on average, and was about as often too wide as too narrow.", "r²SCAN+U can choose the wrong magnetic order, or give one to a crystal that really has none."], "caution": "The crystal's structure or ground state is in some doubt; see the notes after the results.", "values": {"filled_shells": {"Zn 3d": {"electrons_per_atom": 9.9, "centre_eV": -4.43, "lower_mark_eV": -5.9, "upper_mark_eV": -2.1}, "Co 3d": {"electrons_per_atom": 7.2, "centre_eV": -2.08, "lower_mark_eV": -5.1, "upper_mark_eV": 0.0}, "Al 3p": {"electrons_per_atom": 0.7, "centre_eV": -4.42, "lower_mark_eV": -6.2, "upper_mark_eV": -2.3}, "O 2p": {"electrons_per_atom": 5.2, "centre_eV": -3.43, "lower_mark_eV": -6.3, "upper_mark_eV": -1.3}}, "shares_within_0.3_eV_of_the_valence_band_top_percent": {"Co 3d": 77, "O 2p": 21, "Al 3p": 1, "the rest": 1}, "shares_within_0.3_eV_of_the_conduction_band_bottom_percent": {"Co 3d": 83, "O 2p": 7, "Al 3p": 2, "the rest": 8}, "shares_of_the_highest_filled_state_percent": {"Co 3d": 74, "O 2p": 24, "Al 3p": 1, "the rest": 1}, "shares_of_the_lowest_empty_state_percent": {"O 2p": 2, "the rest": 97}}, "structure": {"cell": {"a": 5.718, "c": 8.086}, "sites": [["Zn", "1a", 0, 0, 0], ["Zn", "2g", 0, 0.5, 0.2498], ["Co", "1c", 0.5, 0.5, 0.5], ["Al", "4j", 0.25, 0, 0.3746], ["Al", "4k", 0.2497, 0.5, 0.8753], ["O", "4j", 0.2218, 0, 0.6108], ["O", "4j", 0.2781, 0, 0.1386], ["O", "4k", 0.2206, 0.5, 0.6402], ["O", "4k", 0.2784, 0.5, 0.1109]], "relaxed_in": "r²SCAN+U (U = 2.3 eV on Co)", "starting_structure": "a calculated one from the Alexandria database"}, "ground_state": {"method": "r²SCAN+U", "program": "our DFT code", "energy_above_hull_meV_per_atom": 0, "magnetic_order": "antiferromagnetic"}, "notes_on_the_results": {"notes": ["The remaining notes are on the crystal's structure and ground state.", "The electrons with a U may settle in several states, and this is the lowest that a search found in this cell."]}, "run_times": {"this_property": ["Our DFT code, r²SCAN+U single point with density of states (56 atoms, 4×4×4 k-mesh, 8×8×8 k-mesh for the density of states, spin-polarised): 2.9 min on 16 vCPUs (AMD EPYC)."]}}